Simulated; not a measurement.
{"formula": "SrCa3IrO6", "space_group": "C2", "property": "electric field gradients and quadrupole couplings", "method": {"name": "r²SCAN", "program": "dft", "known_error": "These runs use the DFT code's usual PAW data, as the ground state did."}, "notes": ["The gradients are for atoms at rest. Vzz is the tensor's principal value of largest size. A coupling is the size of eQVzz/h, for the isotope's tabulated quadrupole moment Q (Stone, IAEA, INDC(NDS)-0833, 2021). A site's number counts its element's sites in the structure's order.", "Spin–orbit coupling is left out, which can move the gradients at and beside Ir. In our tests it moved some heavy elements' by next to nothing, and Bi's in Bi₂Se₃ by over half.", "The gradients are those of the magnetic state, whose order, uneven filling of the orbitals or slight distortion can give a site a gradient or an asymmetry that the structure's symmetry forbids. Where it makes a site's atoms differ, the largest is given. An NQR line leaves out the hyperfine field of that order, which would split it.", "The gradient at Ir depends on how its open d shell is filled, which spin–orbit coupling, left out here, can change. In our tests on four salts of Fe with nearly degenerate d orbitals, the splittings were mostly 1.6 to 3 times too large.", "The remaining notes are on the crystal's structure and ground state.", "The magnetic orders were compared without spin–orbit coupling, which is strong on Ir, and can change which is lowest.", "r²SCAN can choose the wrong magnetic order, or give one to a crystal that really has none."], "caution": "Some of these results are doubtful; see the notes after them.", "values": {"sites": {"Sr": {"Vzz_1e21_V_per_m2": -5.38, "asymmetry": 0.64, "isotope": "87Sr", "quadrupole_coupling_size_MHz": 39.7, "highest_NQR_line_MHz": 6.38}, "Ca1": {"Vzz_1e21_V_per_m2": -2.45, "asymmetry": 0.63, "isotope": "43Ca", "quadrupole_coupling_size_MHz": 2.42, "highest_NQR_line_MHz": 0.496}, "Ca2": {"Vzz_1e21_V_per_m2": -5.48, "asymmetry": 0.03, "isotope": "43Ca", "quadrupole_coupling_size_MHz": 5.41, "highest_NQR_line_MHz": 1.16}, "Ca3": {"Vzz_1e21_V_per_m2": -5.77, "asymmetry": 0.27, "isotope": "43Ca", "quadrupole_coupling_size_MHz": 5.69, "highest_NQR_line_MHz": 1.21}, "Ca4": {"Vzz_1e21_V_per_m2": -2.38, "asymmetry": 0.74, "isotope": "43Ca", "quadrupole_coupling_size_MHz": 2.35, "highest_NQR_line_MHz": 0.473}, "Ca5": {"Vzz_1e21_V_per_m2": -1.85, "asymmetry": 0.58, "isotope": "43Ca", "quadrupole_coupling_size_MHz": 1.83, "highest_NQR_line_MHz": 0.378}, "Ir": {"Vzz_1e21_V_per_m2": -29.8, "asymmetry": 0.8, "Vzz_axis": "at 59° to its shortest bond (to O)", "isotope": "191Ir", "quadrupole_coupling_size_MHz": 588, "highest_NQR_line_MHz": 324}, "O1": {"Vzz_1e21_V_per_m2": 7.63, "asymmetry": 0.48, "isotope": "17O", "quadrupole_coupling_size_MHz": 4.73, "highest_NQR_line_MHz": 1.36}, "O2": {"Vzz_1e21_V_per_m2": 7.65, "asymmetry": 0.73, "isotope": "17O", "quadrupole_coupling_size_MHz": 4.74, "highest_NQR_line_MHz": 1.31}, "O3": {"Vzz_1e21_V_per_m2": 8.92, "asymmetry": 0.19, "isotope": "17O", "quadrupole_coupling_size_MHz": 5.52, "highest_NQR_line_MHz": 1.65}, "O4": {"Vzz_1e21_V_per_m2": 9.15, "asymmetry": 0.16, "isotope": "17O", "quadrupole_coupling_size_MHz": 5.66, "highest_NQR_line_MHz": 1.69}, "O5": {"Vzz_1e21_V_per_m2": 8.39, "asymmetry": 0.45, "isotope": "17O", "quadrupole_coupling_size_MHz": 5.19, "highest_NQR_line_MHz": 1.5}, "O6": {"Vzz_1e21_V_per_m2": 8.35, "asymmetry": 0.47, "isotope": "17O", "quadrupole_coupling_size_MHz": 5.17, "highest_NQR_line_MHz": 1.49}}}, "structure": {"cell": {"a": 9.153, "b": 9.657, "c": 6.613, "beta": 90.58}, "sites": [["Sr", "4c", 0.1855, 0, 0.1335], ["Ca", "2a", 0, 0.3285, 0], ["Ca", "2a", 0, 0.6819, 0], ["Ca", "2b", 0, 0.1802, 0.5], ["Ca", "2b", 0, 0.5343, 0.5], ["Ca", "4c", 0.1826, 0.8577, 0.6359], ["Ir", "4c", 0.2469, 0.6812, 0.2536], ["O", "4c", 0.0639, 0.79, 0.3059], ["O", "4c", 0.0719, 0.0693, 0.7936], ["O", "4c", 0.1236, 0.5092, 0.1778], ["O", "4c", 0.1289, 0.3501, 0.6674], ["O", "4c", 0.2429, 0.751, 0.9609], ["O", "4c", 0.2484, 0.1201, 0.4559]], "relaxed_in": "r²SCAN", "starting_structure": "a calculated one from the Materials Project"}, "ground_state": {"method": "r²SCAN", "program": "dft", "energy_above_hull_meV_per_atom": 31, "magnetic_order": "antiferromagnetic", "kind_of_order_is_decided_in_this_method": false}, "notes_on_the_results": {"notes": ["By Löwdin's projections in the DFT code, Ir's d orbitals hold 7.06 electrons, and dxy + dx²−y² − (dxz + dyz)/2 − dz² is −0.46, with z along the axis of Vzz. These counts move charge from anions to cations, so they compare only between sites with like neighbours, and to about 0.03 electron. A positive imbalance makes Vzz more positive, but uneven p orbitals, which aren't counted, often outweigh it.", "The gradient at Ir is less sure than the known error says.", "Where the asymmetry is near 1, Vzz's sign and axis say little.", "The remaining notes are on the crystal's structure and ground state.", "Without a U, the gap in r²SCAN of a compound with moments on an open d shell can be several times too narrow.", "We don't give the band gap with spin–orbit coupling, which is in doubt."]}, "run_times": {"this_property": ["r²SCAN single point with electric field gradients (44 atoms, 180 k-points, spin-polarised): 3.1 min on 16 vCPUs (Intel Xeon).", "r²SCAN single point (44 atoms, 180 k-points, spin-polarised): 5.7 min on 16 vCPUs (AMD EPYC).", "Together these used 2.3 vCPU-hours."]}}